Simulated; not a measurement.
{"formula": "SrV4O8", "space_group": "C2/m", "property": "surface energy and work function", "of": {"face": "(1 1 -2)", "termination": "2 O, with 2 V at 0.38 Å beneath it as cut"}, "method": {"name": "r²SCAN on a slab", "program": "dft", "known_error": "In our r²SCAN tests on four faces of Fe and Ni, work functions were 0.25 to 1.0 eV too low, and Fe's mean surface energy matched measurement; other magnets' are untested."}, "notes": ["The slab was started in the crystal's magnetic order, and no other was tried at the face.", "The surface stress is rough: in our test on one face of a metal, it went from 0.8 to 1.9 N/m with the mesh and the thickness.", "The moments are sizes, for each element's outermost atoms, however deep those lie. Each is within a sphere whose radius is about 0.4 of its atom's shortest bond, so a change in that bond at the face changes the value by that alone.", "The cut breaks 7.2 Sr–O (2.53 to 2.56 Å) and 7.2 V–O (2.01 to 2.04 Å) bonds per nm², for the two new faces together.", "The slab's atoms weren't shaken in DFT, so any distortion that orders the orbitals at the face may have been missed. In our tests with a U on six faces whose ions have a choice of orbitals, shaking lowered two surface energies, by 12 and 23%.", "The slab is bare and stoichiometric. A learned potential (PET-OMat) chose its cut and starting positions, from which r²SCAN relaxed it. A reconstruction may have been missed, and no other thickness was tried.", "The remaining notes are on the crystal's structure and ground state.", "Without a U, r²SCAN can turn an insulating oxide or halide with moments into a metal.", "r²SCAN can give a metal moments that are too large, or that the real one lacks, and can choose the wrong order."], "caution": "Some of these results are doubtful; see the notes after them.", "structure": {"cell": {"a": 9.979, "b": 5.839, "c": 7.857, "beta": 130.71}, "sites": [["Sr", "2a", 0, 0, 0], ["V", "4h", 0, 0.2345, 0.5], ["V", "4i", 0.2844, 0, 0.5375], ["O", "4i", 0.0076, 0, 0.3316], ["O", "4i", 0.5171, 0, 0.6816], ["O", "8j", 0.2414, 0.2462, 0.3273]], "relaxed_in": "r²SCAN", "starting_structure": "a calculated one from the Alexandria database", "slab": {"atoms": 52, "thickness_A": 12.5, "surface_cell": {"a": 5.78, "b": 9.65, "gamma": 97.4}}}, "values": {"surface_energy_J_per_m2": 0.69, "work_function_eV": 3.86, "tensile_surface_stress_averaged_over_directions_N_per_m": 0.6, "outer_atoms_move_out_from_slab_middle_A": {"O": -0.12}, "moment_within_spheres_of_topmost_atoms_μB": {"V": 1.0}, "their_moment_within_spheres_in_the_crystal_μB": {"V": 1.13}}, "ground_state": {"method": "r²SCAN", "program": "dft", "energy_above_hull_meV_per_atom": 83, "magnetic_order": "ferromagnetic", "kind_of_order_is_decided_in_this_method": false}, "notes_on_the_results": {"notes": ["In r²SCAN+U (U = 1 eV on V) the crystal has a gap of 0.48 eV. Here it's relaxed and cut without the U, which our slabs keep only for closed shells, or for magnets with a clear gap. The slab's d or f electrons may still have settled in other orbitals than the crystal's, which isn't checked directly.", "The remaining notes are on the crystal's structure and ground state.", "The magnetic order is undecided, since the lowest states are too close to rank with confidence."]}, "run_times": {"this_property": ["The learned potential PET-OMat, first guess at the structure, which DFT may not use (13 atoms): 12 s on 4 vCPUs (AMD EPYC).", "The learned potential PET-OMat, screening and relaxations of candidate slabs, 3 runs (at most 96 atoms): from 97 s (1 face) to 11 min (15 faces) on 16 vCPUs, summing to 17 min.", "r²SCAN relaxation in a fixed cell, 3 runs (spin-polarised, cell with vacuum): from 3.7 min (39 atoms, 49 k-points, 9 steps) to 6.5 min (52 atoms, 28 k-points, 14 steps) on 16 vCPUs (AMD EPYC), summing to 16 min.", "r²SCAN single point, 6 runs (spin-polarised): from 52 s (13 atoms, 1,260 k-points) to 3.2 min (52 atoms, 60 k-points, cell with vacuum) on 16 vCPUs (AMD EPYC), summing to 14 min.", "r²SCAN single point with band energies (52 atoms, 60 k-points, bands at 22 k-points, spin-polarised, cell with vacuum): 5.2 min on 16 vCPUs (AMD EPYC).", "Together these used 14 vCPU-hours.", "These runs were for 3 cuts of its faces together."]}}